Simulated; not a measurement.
{"formula": "CdRhF6", "space_group": "R-3", "property": "relaxed structure and formation energy", "method": {"name": "r²SCAN", "program": "dft", "known_error": "On oxides and halides in our tests, it missed measured formation enthalpies by 0.07 eV per atom and volumes by 1% on average. Its competing phases and elements may have used any of our builds. Put on one zero, their energies agreed within 0.13 meV per atom in nine of ten, but about one magnetic run in fifty ended in another state."}, "notes": ["A learned potential took the relaxation's first steps, and DFT finished it. No distortion of lower symmetry was looked for, except any that an order of spins or orbitals brings, so the crystal may be unstable against one.", "The hull is built from a list of measured and predicted phases of these elements, in the same method. Most of those were relaxed by a learned potential and then loosely by DFT, which in a few left the potential's cell as it was.", "In our tests the cohesive energies of 22 transition metals missed by 0.4 eV per atom on average, and a compound carries its elements' errors in proportion.", "The formation energy is relative to hcp Cd, fcc Rh and F₂ molecules.", "Our list of phases has no other structure of this formula, so none was compared.", "The calculation leaves out spin–orbit coupling, which is strong on Rh, and can change or remove the moments, and with them the order and any gap.", "r²SCAN can choose the wrong magnetic order, or give one to a crystal that really has none."], "caution": "Some of these results are doubtful; see the notes after them.", "values": {"formation_energy_eV_per_atom": -2.01, "energy_above_hull_meV_per_atom": 0, "cohesive_energy_eV_per_atom": 3.48, "band_gap_eV": 0.37, "gap_is_direct": true, "least_direct_gap_eV": 0.37, "density_g_per_cm3": 4.99, "volume_Å3_per_atom": 13.69, "magnetic_order": "ferromagnetic", "kind_of_order_is_decided_in_this_method": false, "net_moment_μB_per_formula_unit": 1.0, "dimensions_of_bonding": 3, "is_polar": false, "nearest_neighbours_Å": {"Rh–F": 1.92, "Cd–F": 2.23}, "neighbours": {"Cd": "6 F at 2.23 Å [CdF₆ octahedron]", "Rh": "6 F at 1.92 Å [RhF₆ octahedron]", "F": "1 Rh at 1.92 Å and 1 Cd at 2.23 Å (Rh–F–Cd 134°)"}, "shortest_distances_of_other_pairs_Å": {"Cd–Rh": 3.81}, "lowest_mixture_of_other_formulas": [{"formula": "CdRh2F12", "space_group": "C2/c", "share_of_atoms": 0.469, "formation_energy_eV_per_atom": -1.742, "structure_is_by_analogy": true}, {"formula": "CdF2", "space_group": "Fm-3m", "share_of_atoms": 0.281, "formation_energy_eV_per_atom": -2.495, "structure_is_from": "the Materials Project"}, {"formula": "RhF3", "space_group": "R-3c", "share_of_atoms": 0.25, "formation_energy_eV_per_atom": -1.811, "structure_is_from": "the Materials Project"}], "energy_above_that_mixture_meV_per_atom": -38}, "structure": {"cell": {"a": 5.123, "c": 14.452}, "sites": [["Cd", "3a", 0, 0, 0], ["Rh", "3b", 0, 0, 0.5], ["F", "18f", 0.0091, 0.3073, 0.4222]], "relaxed_in": "r²SCAN", "before_relaxation": {"source": "a calculated one from the Materials Project", "space_group": "R-3", "cell": {"a": 5.115, "c": 14.351}, "sites": [["Cd", "3a", 0, 0, 0], ["Rh", "3b", 0, 0, 0.5], ["F", "18f", 0.0154, 0.312, 0.4219]]}}, "notes_on_the_results": {"notes": ["Another state ties with parallel spins, which are shown by convention.", "The lowest orders that were compared lie within 1 meV per magnetic atom of each other, so in this method the crystal would order only below about 10 K, if at all, unless other pairs of spins couple more strongly.", "Through its 6 F, Cd shares corners with 6 Rh. Through its 6 F, Rh shares corners with 6 Cd.", "The relaxed crystal is itself among the listed phases, one from the Materials Project, and the Materials Project or the COD lists a sample in its space group.", "The magnetic order is undecided, since the lowest states are too close to rank with confidence.", "The gap depends on the order: in r²SCAN and on the same k-points, another state, with opposed spins and no net moment, has a gap that is 0.07 eV wider.", "The band gap is direct, at Γ. Both edges of the gap belong to the minority spin. The valence bands are as high at a point near k = (0.07, 0.2, 0.5), to within 0.01 eV. Here k is in the reciprocal axes of the conventional cell.", "Without a U, the gap in r²SCAN of a compound with moments on an open d shell can be several times too narrow."]}, "run_times": {"relaxation_and_ground_state": ["r²SCAN single point, 6 runs: from 7 s (8 atoms, 196 k-points, light settings) to 14 s (8 atoms, 432 k-points, spin-polarised) on 4 vCPUs, summing to 58 s.", "r²SCAN single point, 4 runs (spin-polarised): from 7 s (8 atoms, 8×8×8 k-mesh) to 19 s (16 atoms, 256 k-points) on 16 vCPUs (AMD EPYC), summing to 44 s.", "r²SCAN relaxation (8 atoms, 196 k-points, spin-polarised, 7 steps): 13 s on 16 vCPUs (AMD EPYC).", "r²SCAN single point with band energies, 2 runs (8 atoms, 8×8×8 k-mesh, spin-polarised): 8 s (bands at 18 k-points) and 10 s (bands at 247 k-points) on 16 vCPUs (AMD EPYC).", "Together these used 24 vCPU-minutes."]}}